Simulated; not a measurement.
{"formula": "CsBS2", "space_group": "R-3c", "property": "spin–orbit splittings at the band edges", "method": {"name": "r²SCAN with spin–orbit coupling", "program": "dft", "known_error": "In our tests on 11 semiconductors with no atom heavier than tellurium, r²SCAN's split-off energies were typically 5% under the measured ones (in Carrier and Wei, arXiv:cond-mat/0403409), while its gaps are usually too narrow, and its spin splittings have had only one test against measurement (Sakano et al., arXiv:1205.3005)."}, "notes": ["The bands, and so the gap, were made self-consistent with spin–orbit coupling, with no atom moved.", "The crystal has an inversion, which with time reversal keeps every level twofold, so no band's spins are split.", "The remaining notes are on the crystal's structure and ground state.", "The gap in r²SCAN+rVV10 is typically 20 to 30% too narrow, by our tests."], "structure": {"cell": {"a": 16.384, "c": 9.229}, "sites": [["Cs", "18e", 0.4432, 0, 0.25], ["B", "18e", 0.1099, 0, 0.25], ["S", "18e", 0.2182, 0, 0.25], ["S", "18e", 0.8862, 0, 0.25]], "relaxed_in": "r²SCAN+rVV10", "starting_structure": "a guess, made by putting other elements into another crystal's structure, and relaxing or resizing it with learned potentials"}, "values": {"r²SCAN_gap_without_the_coupling_eV": 3.15, "r²SCAN_gap_with_the_coupling_eV": 3.15, "valence_top_at": "Γ", "conduction_bottom_at": "Γ", "valence_spin_splitting_meV": 0, "valence_spin_splitting_coefficient_α_eV_Å": 0, "conduction_spin_splitting_meV": 0, "conduction_spin_splitting_coefficient_α_eV_Å": 0}, "ground_state": {"method": "r²SCAN+rVV10", "program": "dft", "energy_above_hull_meV_per_atom": 0, "magnetic_order": "none"}, "notes_on_the_results": {"notes": ["Without the coupling, neither edge is a threefold level that lies clear of the other bands, so no split-off energy is given."]}, "run_times": {"this_property": ["r²SCAN single point, 2 runs (24 atoms): 10 s (3×3×3 k-mesh) and 16 s (4×4×4 k-mesh) on 4 vCPUs (AMD EPYC).", "r²SCAN single point with band energies (24 atoms, 3×3×3 k-mesh, bands at 23 k-points): 10 s on 16 vCPUs (AMD EPYC).", "r²SCAN single point with band energies (24 atoms, 3×3×3 k-mesh, bands at 3 k-points): 15 s on 4 vCPUs (Intel Xeon).", "r²SCAN+SOC single point with band energies (24 atoms, 3×3×3 k-mesh, with a search for the band edges over many further k-points): 18 s on 16 vCPUs (AMD EPYC).", "Together these used 10 vCPU-minutes."]}}